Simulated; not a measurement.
{"material": "amorphous Hf₇₆Sc₁₄Si₁₀ oxide", "family": "amorphous high-κ oxides", "design": {"base": "Hf", "second": "Sc", "second_percent": 14, "third": "Si", "third_percent": 10, "fourth": null, "fourth_percent": 0, "nitrogen": 0}, "nominal_atomic_percent": {"Hf": 25.94, "O": 65.87, "Sc": 4.78, "Si": 3.41}, "method": "One cell of this glass, which learned potentials quenched from the melt and DFT then relaxed. One cell's values scatter about the glass's. Springs kept the hot anions from pairing. So fast a quench leaves more disorder than a real glass has, and the composition may really crystallise or unmix. VASP then calculated the cells in r²SCAN+rVV10 at one k-point, without spin. A cell counts as relaxed if no force is over 0.15 eV/Å. A learned potential proposes how the ions follow a strain or a field, and directions in which it slides are pinned. That can leave one cell's modulus a fifth too high. The moduli are Voigt's averages, an upper bound. Neighbours are counted within 1.32 times the cation's usual distance to its three nearest anions, and their means are over the cations. The mean bond length averages each kind of bond's median. The formation energy is from the elements' crystals and molecules, whose runs had their own cutoff and k-meshes, with no correction. The electrons' responses are plain r²SCAN's. The spectrum is of independent electrons on a finer mesh, with the empty bands raised by HSE06's shift. Tauc's line is fitted where α is 30,000 to 200,000 per cm, and no gap is given where it ends well below the cells' lowest transitions. The index is at 633 nm, from ε∞ in a finite field, with that spectrum's dispersion.", "check_against_measurements": {"summary": "Against measurements on dense films and bulk glasses of oxides and oxynitrides, this method's mean error, and its root-mean-square error in a change, were: density 1% low and 5% (45 cases); Young's modulus 18% low and 21% (29 cases); index 1% high and 3% (34 cases); dielectric constant κ 3% low and 37% (76 cases); Tauc gap 13% low and 23% (31 cases, and 1 with no value). Over amorphous materials of all sorts, they were 1% high and 2% for 50 bond lengths, and 1% high and 13% for 53 coordination numbers. No formation energy or thermal conductivity was compared.", "properties": {"density": {"bar": "met", "least_change_taken_as_resolved": "12%"}, "Young's modulus": {"bar": "missed, with an error in a change of 21% (23% among films), against a bar of 11% and 64% for predicting no change", "least_change_taken_as_resolved": "26%"}, "refractive index": {"bar": "missed, with an error in a change of 4.1% among films, against a bar of 3.5% and 19% for predicting no change", "least_change_taken_as_resolved": "7%"}, "dielectric constant κ": {"bar": "missed, with an error in a change of 37% (45% among films), against a bar of 15% and 90% for predicting no change", "least_change_taken_as_resolved": "57%"}, "Tauc gap": {"bar": "missed, with an error in a change of 23%, against a bar of 9% and 39% for predicting no change", "least_change_taken_as_resolved": "26%"}, "mean bond length": {"bar": "missed, with an error in a change of 2.7% among films, against a bar of 2% and 22% for predicting no change", "least_change_taken_as_resolved": "4%"}, "mean coordination number": {"bar": "missed, with an error in a change of 13% (15% among films), against a bar of 10% and 69% for predicting no change", "least_change_taken_as_resolved": "17%"}}}, "atoms_in_the_cell": {"Hf": 26, "O": 66, "Sc": 4, "Si": 4}, "density_g_per_cm3": 8.16, "youngs_modulus_gpa": 125.321, "mean_coordination": 6.118, "mean_bond_length_angstrom": 2.067, "formation_energy_ev_per_atom": -3.646, "bulk_modulus_gpa": 121.942, "shear_modulus_gpa": 47.159, "failures": [], "structure_from_the_learned_potential": {"cubic_cell_side_angstrom": 10.703, "positions_angstrom": {"Hf": [[6.888, 2.879, 8.537], [0.259, 10.304, 8.463], [6.009, 1.073, 2.818], [2.872, 9.637, 10.419], [9.617, 7.732, 6.021], [3.517, 9.119, 2.916], [10.034, 1.653, 6.282], [0.373, 7.113, 8.943], [6.322, 8.46, 1.086], [2.172, 1.377, 2.919], [2.216, 6.815, 5.889], [8.564, 5.875, 3.381], [2.14, 9.803, 5.668], [4.303, 8.66, 7.719], [9.663, 2.222, 2.884], [2.395, 4.148, 1.294], [7.232, 8.97, 3.926], [6.563, 4.959, 0.882], [9.639, 4.477, 10.573], [7.467, 10.185, 8.458], [0.845, 1.676, 10.566], [8.842, 4.765, 6.708], [8.446, 0.54, 0.662], [1.106, 3.89, 8.046], [4.103, 1.229, 7.971], [4.267, 4.457, 7.044]], "O": [[2.269, 8.494, 7.253], [8.424, 6.64, 7.316], [7.178, 10.195, 2.117], [9.07, 0.136, 7.456], [0.5, 6.436, 6.998], [0.698, 1.948, 4.335], [2.909, 2.892, 7.845], [10.685, 3.61, 6.268], [7.494, 9.473, 10.377], [1.83, 8.025, 2.254], [3.311, 8.31, 4.78], [2.386, 4.757, 6.242], [9.885, 0.183, 2.256], [9.852, 4.544, 8.521], [0.921, 5.436, 1.615], [5.407, 8.489, 3.124], [0.741, 8.295, 5.185], [8.273, 2.666, 7.049], [7.642, 1.245, 9.614], [4.421, 10.168, 9.127], [7.731, 1.968, 2.109], [9.605, 2.4, 0.523], [5.922, 2.706, 4.122], [4.291, 8.995, 1.01], [1.194, 8.759, 9.749], [5.232, 0.952, 0.953], [3.429, 5.673, 0.546], [0.993, 3.754, 10.233], [6.337, 8.586, 7.541], [6.145, 6.714, 0.22], [2.024, 5.779, 8.966], [8.779, 1.644, 4.72], [0.787, 0.24, 6.546], [2.115, 0.467, 9.178], [6.426, 5.184, 2.939], [6.767, 4.745, 7.47], [8.503, 5.061, 1.486], [6.463, 0.067, 4.589], [0.899, 2.441, 1.785], [5.269, 2.701, 6.87], [10.171, 0.114, 10.219], [2.724, 3.414, 3.178], [7.573, 4.033, 10.056], [4.522, 5.078, 8.951], [0.248, 2.01, 8.397], [10.211, 7.214, 2.891], [3.823, 10.494, 6.577], [3.749, 7.692, 9.462], [10.002, 4.127, 3.402], [9.678, 5.927, 5.136], [10.031, 8.577, 7.923], [5.148, 5.036, 5.266], [3.024, 2.401, 0.338], [4.003, 0.445, 3.252], [7.733, 7.653, 2.397], [1.699, 6.015, 4.011], [2.061, 0.128, 1.156], [9.963, 6.434, 10.33], [9.143, 9.259, 4.638], [6.259, 0.732, 7.525], [7.698, 4.464, 4.903], [5.119, 3.556, 1.157], [5.103, 2.322, 9.461], [7.444, 7.291, 5.028], [4.256, 6.748, 6.873], [1.69, 10.248, 3.739]], "Sc": [[6.877, 1.659, 5.72], [10.62, 9.259, 3.249], [6.483, 6.651, 6.694], [1.054, 4.053, 4.484]], "Si": [[1.022, 6.668, 2.653], [3.496, 6.082, 9.691], [4.647, 2.275, 0.306], [6.188, 4.315, 4.29]]}}, "structure_relaxed_by_dft": {"cubic_cell_side_angstrom": 10.681, "positions_angstrom": {"Hf": [[6.877, 2.865, 8.529], [0.264, 10.268, 8.437], [5.999, 1.064, 2.819], [2.855, 9.591, 10.383], [9.606, 7.717, 5.992], [3.511, 9.101, 2.895], [10.026, 1.651, 6.269], [0.296, 7.076, 8.917], [6.313, 8.444, 1.093], [2.158, 1.371, 2.901], [2.227, 6.808, 5.874], [8.538, 5.857, 3.372], [2.138, 9.79, 5.643], [4.296, 8.658, 7.69], [9.64, 2.218, 2.877], [2.415, 4.118, 1.288], [7.221, 8.953, 3.929], [6.542, 4.944, 0.866], [9.63, 4.464, 10.572], [7.468, 10.161, 8.446], [0.845, 1.661, 10.532], [8.835, 4.747, 6.693], [8.431, 0.536, 0.659], [1.123, 3.896, 8.036], [4.104, 1.224, 7.939], [4.271, 4.453, 7.04]], "O": [[2.264, 8.494, 7.23], [8.428, 6.617, 7.319], [7.181, 10.171, 2.129], [9.052, 0.15, 7.425], [0.499, 6.438, 6.963], [0.689, 1.945, 4.328], [2.913, 2.888, 7.832], [10.669, 3.608, 6.264], [7.478, 9.46, 10.367], [1.817, 8.001, 2.241], [3.314, 8.293, 4.765], [2.38, 4.753, 6.243], [9.882, 0.193, 2.245], [9.868, 4.583, 8.518], [0.92, 5.386, 1.623], [5.4, 8.482, 3.115], [0.745, 8.289, 5.163], [8.271, 2.673, 7.046], [7.64, 1.245, 9.589], [4.414, 10.155, 9.102], [7.714, 1.971, 2.102], [9.589, 2.388, 0.528], [5.902, 2.698, 4.107], [4.287, 8.976, 1.0], [1.173, 8.707, 9.706], [5.257, 0.941, 0.94], [3.397, 5.696, 0.558], [1.015, 3.741, 10.216], [6.336, 8.587, 7.521], [6.144, 6.704, 0.212], [1.992, 5.793, 8.948], [8.753, 1.654, 4.714], [0.792, 0.241, 6.529], [2.102, 0.443, 9.157], [6.386, 5.175, 2.92], [6.732, 4.742, 7.466], [8.472, 5.025, 1.496], [6.447, 0.066, 4.591], [0.903, 2.447, 1.773], [5.27, 2.696, 6.851], [10.137, 0.102, 10.181], [2.722, 3.396, 3.18], [7.57, 4.028, 10.03], [4.495, 5.073, 8.952], [0.251, 2.009, 8.385], [10.184, 7.177, 2.891], [3.828, 10.477, 6.545], [3.736, 7.694, 9.436], [9.984, 4.122, 3.403], [9.66, 5.901, 5.128], [9.967, 8.566, 7.897], [5.102, 5.023, 5.244], [3.006, 2.345, 0.344], [3.998, 0.446, 3.235], [7.719, 7.634, 2.404], [1.696, 6.005, 4.008], [2.047, 0.095, 1.156], [9.923, 6.424, 10.371], [9.14, 9.249, 4.61], [6.254, 0.734, 7.516], [7.658, 4.463, 4.903], [5.058, 3.562, 1.143], [5.089, 2.319, 9.437], [7.452, 7.282, 5.036], [4.258, 6.738, 6.875], [1.691, 10.225, 3.719]], "Sc": [[6.865, 1.66, 5.713], [10.615, 9.228, 3.213], [6.49, 6.646, 6.71], [1.049, 4.052, 4.487]], "Si": [[1.018, 6.635, 2.639], [3.466, 6.089, 9.676], [4.632, 2.254, 0.303], [6.15, 4.311, 4.275]]}}, "run_times": ["melt and quench on the learned potential PET-MAD-S 1.6 (with VASP's single points, to correct its pressure), 6 runs (97 to 102 atoms): 3,056 to 6,252 s each on 4 vCPUs (AMD EPYC, Intel Xeon).", "r²SCAN+rVV10 relaxation in VASP, 6 runs (97 to 102 atoms): 301 to 1,047 s each on 16 vCPUs (AMD EPYC, Intel Xeon).", "r²SCAN response to a field in VASP, 4 runs (100 to 102 atoms): 846 to 1,873 s each on 16 vCPUs (AMD EPYC, Intel Xeon).", "r²SCAN+rVV10 force constants in VASP, 4 runs (100 to 102 atoms): 573 to 1,486 s each on 16 vCPUs (AMD EPYC, Intel Xeon).", "r²SCAN+rVV10 elastic constants in VASP, 6 runs (97 to 102 atoms): 1,252 to 2,241 s each on 16 vCPUs (AMD EPYC, Intel Xeon).", "HSE06 levels in VASP, 4 runs (100 to 102 atoms): 196 to 419 s each on 16 vCPUs (AMD EPYC, Intel Xeon).", "r²SCAN optical spectrum in VASP, 4 runs (100 to 102 atoms): 742 to 1,083 s each on 16 vCPUs (AMD EPYC)."]}